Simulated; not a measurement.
{"formula": "Mg3SnTe4", "space_group": "P2/c", "property": "orbital make-up of the electronic states", "method": {"name": "r²SCAN+rVV10, with Löwdin's projections of the states", "program": "our DFT code", "known_error": "In our tests on 61 crystals, our DFT code and VASP agreed within 0.05 eV on a centre and 1 point on a share nine times in ten, but another choice of orbitals often changes a share by 10 to 60% of itself, and typically moves a centre by 0.1 eV, or by 0.3 for an early metal's d and 0.7 for a metal's p."}, "notes": ["Our DFT code projects the states on free atoms' orbitals, made orthogonal by Löwdin's method, and our own script averages over energy, so counts and shares are approximate.", "A shell's centre is the mean energy of the middle 80% of its filled states, over all its element's atoms, and its marks are the means around their 10% and 90% points. Its count includes its share of the bonds, so a formally empty shell has one too.", "Energies are from the valence-band top, and states are counted down to −17 eV. A shell may have gaps between its marks, so its centre is a mean and needn't be a level. Weight in a distant band can pull a mark far out, and the centre too.", "The shares of the highest filled and the lowest empty state are means over any states that are degenerate with them. Those within 0.3 eV can differ, since a flatter band nearby can outweigh that state.", "These states are calculated without spin–orbit coupling, which would split Sn 5p and Te 5p.", "The remaining notes are on the crystal's structure and ground state.", "Without spin–orbit coupling, a narrow gap in r²SCAN+rVV10 of a compound of Sb, Te, Hg or Tl can be too wide as well as too narrow."], "caution": "Some of these results are doubtful; see the notes after them.", "structure": {"cell": {"a": 7.409, "b": 8.557, "c": 7.401, "beta": 109.41}, "sites": [["Mg", "2e", 0, 0.1234, 0.25], ["Mg", "2e", 0, 0.6264, 0.25], ["Mg", "2f", 0.5, 0.8768, 0.25], ["Sn", "2f", 0.5, 0.3737, 0.25], ["Te", "4g", 0.2348, 0.3664, 0.501], ["Te", "4g", 0.2463, 0.1176, 0.9911]], "relaxed_in": "r²SCAN+rVV10", "starting_structure": "a calculated one from the Alexandria database"}, "values": {"filled_shells": {"Sn 5s": {"electrons_per_atom": 1.9, "centre_eV": -5.95, "lower_mark_eV": -9.7, "upper_mark_eV": -0.7}, "Sn 5p": {"electrons_per_atom": 1.9, "centre_eV": null, "lower_mark_eV": null, "upper_mark_eV": -2.0}, "Te 5s": {"electrons_per_atom": 1.8, "centre_eV": -11.27, "lower_mark_eV": -11.9, "upper_mark_eV": -9.0}, "Te 5p": {"electrons_per_atom": 5.1, "centre_eV": -2.75, "lower_mark_eV": -4.9, "upper_mark_eV": -1.1}}, "shares_within_0.3_eV_of_the_valence_band_top_percent": {"Te 5p": 70, "Sn 5s": 22, "Sn 5p": 2, "Te 5s": 1, "the rest": 6}, "shares_within_0.3_eV_of_the_conduction_band_bottom_percent": {"Sn 5p": 18, "Te 5p": 9, "Te 5s": 4, "the rest": 69}, "shares_of_the_highest_filled_state_percent": {"Te 5p": 74, "Sn 5s": 21, "Te 5s": 1, "the rest": 4}, "shares_of_the_lowest_empty_state_percent": {"Sn 5p": 18, "Te 5p": 5, "Te 5s": 4, "the rest": 73}}, "ground_state": {"method": "r²SCAN+rVV10", "program": "our DFT code", "energy_above_hull_meV_per_atom": 49, "magnetic_order": "none"}, "notes_on_the_results": {"notes": ["Part of Sn 5p lies far down, among the s bands, which pull its lower mark down to −11.4 eV, and can pull its centre too, which comes out at −4.56 eV, so neither is given as a value.", "The rest of the states lies in shells that aren't named, such as most elements' outer s, or in no orbital, as between the atoms. At the conduction-band bottom it is so large that the named shells are a poor description. Most metals' empty p shells aren't projected on, so their neighbours' counts and shares take in part of that weight."]}, "run_times": {"this_property": ["Our DFT code, r²SCAN+rVV10 single point with density of states (16 atoms, 100 k-points, 448-point k-mesh for the density of states): 56 s on 16 vCPUs (AMD EPYC)."]}}